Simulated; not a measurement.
{"property": "migration barrier, by several methods", "host": "BN", "host_structure": "zinc-blende", "defect": "interstitial Cr", "charge": 2, "unpaired_electrons": 2, "definition": "The highest point of the lowest path that was found on which the guest can travel without end in at least one direction, counted from the defect's lowest form (a form is a relaxed local minimum), at a fixed charge and spin. As for diffusion in equilibrium, the path needn't pass through that form, though a guest that starts there has to get out of it first. The guest may take a host atom's site while that atom stays beside it (within 3.3 Å for the lowest form, unless the path has a lower one, and about 4.7 Å on the way, or 0.3 Å more in the larger cell). It leaves out the energy to form the defect, and any trapping at others. That path is r²SCAN's, for travel in all three dimensions. A rough first look in r²SCAN tried the charges +3, +2, +1 and 0. This one was taken as the lowest of those over part of the gap. It needn't be the stable one at a given Fermi level.", "in_every_method": "The structures are r²SCAN's, in fixed supercells on the host's r²SCAN lattice, and the other methods' values are at those. A method shares the doubts of those that it builds on. There is no zero-point, thermal or spin–orbit term, and the two functionals have no added dispersion term. The number of unpaired electrons is held. A charged cell has a uniform background, and no correction, which would nearly cancel in a barrier.", "check_against_measurements": "Only the two functionals were set against measurements of anything like this defect. The search can miss a lower form or path, which no later method would mend, and a measured barrier can include trapping or be along a harder direction.", "methods": [{"method": "r²SCAN", "program": "dft", "how": "Plane-wave PAW DFT, on the host's r²SCAN lattice, with the supercell fixed and all atoms free. Forms were relaxed from many starts and joined by climbing-image elastic bands, in r²SCAN at 420 eV, in 128 sites with one mean-value k-point. The search then went on from its low forms and hops in 432 sites with the Γ point. In all it took 75 relaxations and 79 bands in r²SCAN. r²SCAN's barrier is from single points on the deciding structures, at 520 eV with one mean-value k-point. Those runs were made earlier, and aren't among the times below.", "known_error": "It missed 10 loosely measured barriers of interstitials, most in nitrides, by 0.43 eV on average (at worst 1.15 too low).", "barrier_eV": 2.3}, {"method": "HSE06", "program": "dft", "how": "r²SCAN's value, plus the change from r²SCAN to HSE06 in self-consistent single points, in 128 sites at 520 eV with one mean-value k-point.", "known_error": "With its own structures it did about as well as r²SCAN on those.", "barrier_eV": 2.34}, {"method": "RPA+ on r²SCAN's orbitals", "program": "dft", "how": "r²SCAN's value, plus the change from r²SCAN to exact exchange with random-phase correlation and a local short-range correction, evaluated once on r²SCAN's orbitals. That is for the whole cell of 128 sites at 500 eV, without the cores' correlation, at the one k-point (½, ½, 0).", "known_error": "It wasn't checked on this sort of defect, and was no nearer than r²SCAN to other guests' measured barriers. Another k-point moved its change by up to 0.24 eV in a test with a small gap, and by 0.03 or less in four others.", "barrier_eV": 2.23, "each_run_with_its_scf": ["20.1 minutes on 32 vCPUs, with 26 GiB", "19.2 minutes on 32 vCPUs, with 26 GiB"]}, {"method": "RPA+ on HSE06's orbitals", "program": "dft", "how": "HSE06's value, plus the change from HSE06 to exact exchange with random-phase correlation and a local short-range correction, evaluated once on HSE06's orbitals. That is for the whole cell of 128 sites at 500 eV, without the cores' correlation, at the one k-point (½, ½, 0).", "known_error": "It wasn't checked on this sort of defect, and was no nearer than r²SCAN to other guests' measured barriers. Other k-points moved its change by up to 0.05 eV in five hops in Si and Ge.", "barrier_eV": 2.27, "each_run_with_its_scf": ["25.8 minutes on 32 vCPUs, with 34 GiB", "26.6 minutes on 32 vCPUs, with 34 GiB"]}, {"method": "CCSD(T) embedded in RPA+", "program": "dft", "how": "The value in RPA+ on HSE06's orbitals, plus the change when coupled cluster with singles, doubles and perturbative triples replaces it for a region around the defect, in the same cell and at the same k-point. It keeps about 8 to 11 virtual natural orbitals for each occupied one, with an MP2 correction for more. The rest of the crystal stays in RPA+.", "known_error": "It wasn't checked on this sort of defect, and was no nearer than r²SCAN to other guests' measured barriers. A larger region or more virtual orbitals moved it by up to 0.03 eV in five simple closed-shell hops.", "why_null": "It wasn't run, since a region of whole shells, with all the nearest neighbours of the atoms that change, would have over about 33 occupied orbitals, the limit that was set for these machines' memory.", "barrier_eV": null}], "structures": {"about": "r²SCAN's places in the smaller cell, in Å, of the atoms near the change, at the minimum and then at the saddle, where like atoms are paired by nearness. The saddle needn't lie beside the minimum, so the arrows needn't show a single hop, and an atom's periodic image may be nearer to the guest than the place that is shown.", "unit_cell_ang": [[3.61, 0.0, 0.0], [0.0, 3.61, 0.0], [0.0, 0.0, 3.61]], "supercell_ang": [[0.0, 7.219, 7.219], [7.219, 0.0, 7.219], [7.219, 7.219, 0.0]], "atoms": ["Cr 0.00 0.00 0.00 → -0.43 0.76 -0.71", "N -0.08 1.87 0.12 → 0.00 2.07 0.23", "N 0.14 -0.15 -1.94 → 0.10 -0.30 -2.03", "B 1.23 0.69 -1.17 → 1.32 0.70 -1.09", "B -0.70 -1.23 -1.17 → -0.74 -1.22 -1.06", "N -1.87 0.08 0.12 → -1.86 -0.07 0.10", "B -1.15 1.15 0.93 → -0.94 0.86 1.17", "B 1.10 -1.11 1.06 → 0.97 -0.99 0.89", "N 0.16 -0.16 1.90 → 0.07 -0.07 1.81", "N -1.72 1.72 -1.81 → -1.72 1.69 -1.78", "N 1.97 -0.11 -0.02 → 1.92 -0.11 -0.03", "N 0.10 -1.97 -0.02 → 0.09 -1.92 -0.03", "B -0.86 2.67 -0.91 → -0.81 2.83 -0.82", "B -0.84 0.84 -2.76 → -0.81 0.76 -2.85", "B -2.68 0.86 -0.91 → -2.73 0.82 -0.87", "N 1.91 1.74 -1.84 → 1.96 1.73 -1.87", "B 0.96 2.65 0.94 → 1.03 2.73 1.00", "B -2.66 -0.96 0.94 → -2.66 -1.02 0.94", "B 1.00 0.82 2.73 → 0.99 0.84 2.72", "B -0.82 -1.01 2.73 → -0.83 -1.00 2.73", "N 0.08 3.52 -1.80 → 0.09 3.55 -1.80", "B 2.82 0.84 0.91 → 2.80 0.84 0.91", "B -0.84 -2.82 0.91 → -0.83 -2.81 0.90", "B 0.97 2.63 -2.71 → 0.98 2.62 -2.71", "N -1.83 1.82 1.92 → -1.79 1.77 1.89", "N 0.08 1.72 -3.61 → 0.09 1.71 -3.62", "N 1.88 1.71 1.80 → 1.90 1.73 1.81", "N -1.72 -1.88 1.80 → -1.72 -1.90 1.81", "B 2.84 -1.03 -0.94 → 2.83 -1.03 -0.93", "B 1.03 -2.85 -0.94 → 1.01 -2.83 -0.92", "B 1.05 -1.05 -2.80 → 1.07 -1.08 -2.81", "N -1.74 -1.92 -1.84 → -1.75 -1.93 -1.83", "N -1.76 3.56 0.00 → -1.77 3.59 0.02", "N 1.91 -1.92 -1.83 → 1.92 -1.93 -1.83"]}, "run_times": ["r²SCAN single point, in the DFT code, 2 runs (129 atoms): 13 to 14 s each on 16 vCPUs (AMD EPYC).", "HSE06 single point, in the DFT code, 2 runs (129 atoms): 59 to 61 s each on 16 vCPUs (AMD EPYC).", "RPA+ single point on r²SCAN's orbitals, in the DFT code, 2 runs (129 atoms): 1,153 to 1,210 s each on 32 vCPUs (AMD EPYC).", "RPA+ single point on HSE06's orbitals, in the DFT code, 2 runs (129 atoms): 1,552 to 1,595 s each on 32 vCPUs (AMD EPYC)."]}